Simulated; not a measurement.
{"formula": "Zr6O11", "space_group": "Pmm2", "property": "electric field gradients and quadrupole couplings", "method": {"name": "r²SCAN", "program": "dft", "known_error": "In our tests on 74 crystals, 83 quadrupole couplings of various elements lay typically 10% from the measured ones, and within 25% four times in five, though small ones can be far off."}, "notes": ["The gradients are for atoms at rest. Vzz is the tensor's principal value of largest size. A coupling is the size of eQVzz/h, for the isotope's tabulated quadrupole moment Q (Stone, IAEA, INDC(NDS)-0833, 2021). A site's number counts its element's sites in the structure's order."], "caution": "Some of these results are doubtful; see the notes after them.", "structure": {"cell": {"a": 3.587, "b": 3.604, "c": 15.612}, "sites": [["Zr", "1a", 0, 0, 0], ["Zr", "1a", 0, 0, 0.3313], ["Zr", "1a", 0, 0, 0.6645], ["Zr", "1d", 0.5, 0.5, 0.1665], ["Zr", "1d", 0.5, 0.5, 0.4969], ["Zr", "1d", 0.5, 0.5, 0.8319], ["O", "1b", 0, 0.5, 0.0655], ["O", "1b", 0, 0.5, 0.2337], ["O", "1b", 0, 0.5, 0.3972], ["O", "1b", 0, 0.5, 0.5641], ["O", "1b", 0, 0.5, 0.7311], ["O", "1b", 0, 0.5, 0.8984], ["O", "1c", 0.5, 0, 0.1046], ["O", "1c", 0.5, 0, 0.4311], ["O", "1c", 0.5, 0, 0.5989], ["O", "1c", 0.5, 0, 0.7669], ["O", "1c", 0.5, 0, 0.9351]], "relaxed_in": "r²SCAN", "starting_structure": "a calculated one from the Alexandria database"}, "values": {"sites": {"Zr1": {"Vzz_1e21_V_per_m2": 6.57, "asymmetry": 0.07, "isotope": "91Zr", "quadrupole_coupling_size_MHz": 28.0, "highest_NQR_line_MHz": 8.38}, "Zr2": {"Vzz_1e21_V_per_m2": -8.63, "asymmetry": 0.32, "isotope": "91Zr", "quadrupole_coupling_size_MHz": 36.7, "highest_NQR_line_MHz": 10.8}, "Zr3": {"Vzz_1e21_V_per_m2": 5.79, "asymmetry": 0.05, "isotope": "91Zr", "quadrupole_coupling_size_MHz": 24.6, "highest_NQR_line_MHz": 7.38}, "Zr4": {"Vzz_1e21_V_per_m2": 6.53, "asymmetry": 0.41, "isotope": "91Zr", "quadrupole_coupling_size_MHz": 27.8, "highest_NQR_line_MHz": 8.09}, "Zr5": {"Vzz_1e21_V_per_m2": 5.57, "asymmetry": 0.15, "isotope": "91Zr", "quadrupole_coupling_size_MHz": 23.7, "highest_NQR_line_MHz": 7.08}, "Zr6": {"Vzz_1e21_V_per_m2": 6.08, "asymmetry": 0.13, "isotope": "91Zr", "quadrupole_coupling_size_MHz": 25.9, "highest_NQR_line_MHz": 7.73}, "O1": {"Vzz_1e21_V_per_m2": 0.87, "asymmetry": 0.31, "Vzz_axis": "along a", "isotope": "17O", "quadrupole_coupling_size_MHz": 0.542, "highest_NQR_line_MHz": 0.159}, "O2": {"Vzz_1e21_V_per_m2": 3.22, "asymmetry": 0.5, "Vzz_axis": "along b", "isotope": "17O", "quadrupole_coupling_size_MHz": 2.0, "highest_NQR_line_MHz": 0.573}, "O3": {"Vzz_1e21_V_per_m2": 1.66, "asymmetry": 0.21, "Vzz_axis": "along a", "isotope": "17O", "quadrupole_coupling_size_MHz": 1.03, "highest_NQR_line_MHz": 0.306}, "O4": {"Vzz_1e21_V_per_m2": 0.91, "asymmetry": 0.23, "Vzz_axis": "along b", "isotope": "17O", "quadrupole_coupling_size_MHz": 0.561, "highest_NQR_line_MHz": 0.167}, "O5": {"Vzz_1e21_V_per_m2": 0.94, "asymmetry": 0.06, "Vzz_axis": "along a", "isotope": "17O", "quadrupole_coupling_size_MHz": 0.582, "highest_NQR_line_MHz": 0.175}, "O6": {"Vzz_1e21_V_per_m2": 0.97, "asymmetry": 0.13, "Vzz_axis": "along b", "isotope": "17O", "quadrupole_coupling_size_MHz": 0.602, "highest_NQR_line_MHz": 0.18}, "O7": {"Vzz_1e21_V_per_m2": -1.2, "asymmetry": 0.11, "Vzz_axis": "along b", "isotope": "17O", "quadrupole_coupling_size_MHz": 0.741, "highest_NQR_line_MHz": 0.222}, "O8": {"Vzz_1e21_V_per_m2": -0.77, "asymmetry": 0.84, "Vzz_axis": "along b", "isotope": "17O", "quadrupole_coupling_size_MHz": 0.474, "highest_NQR_line_MHz": 0.129}, "O9": {"Vzz_1e21_V_per_m2": 0.71, "asymmetry": 0.22, "Vzz_axis": "along b", "isotope": "17O", "quadrupole_coupling_size_MHz": 0.443, "highest_NQR_line_MHz": 0.132}, "O10": {"Vzz_1e21_V_per_m2": 0.72, "asymmetry": 0.12, "Vzz_axis": "along a", "isotope": "17O", "quadrupole_coupling_size_MHz": 0.448, "highest_NQR_line_MHz": 0.134}, "O11": {"Vzz_1e21_V_per_m2": 0.65, "asymmetry": 0.18, "Vzz_axis": "along b", "isotope": "17O", "quadrupole_coupling_size_MHz": 0.401, "highest_NQR_line_MHz": 0.12}}}, "ground_state": {"method": "r²SCAN", "program": "dft", "energy_above_hull_meV_per_atom": 82, "magnetic_order": "none"}, "notes_on_the_results": {"notes": ["By Löwdin's projections, O2's p orbital along the axis of Vzz holds 1.65 electrons, and the two across it 1.67 each on average; O3's p orbital along the axis of Vzz holds 1.66 electrons, and the two across it 1.66 each on average; O7's p orbital along the axis of Vzz holds 1.65 electrons, and the two across it 1.67 each on average. These counts move charge from anions to cations, so they compare only between sites with like neighbours, and to about 0.03 electron. In our tests an imbalance of under 0.2 electron followed the gradient poorly.", "Where the asymmetry is near 1, Vzz's sign and axis say little.", "The remaining notes are on the crystal's structure and ground state.", "Learned potentials relaxed some other structures of this formula and put them higher, and DFT didn't calculate them, so one may still be lower.", "At its size, the gap in r²SCAN is typically 20 to 40% too narrow, by our tests, and can be under half the real one."]}, "run_times": {"this_property": ["r²SCAN single point with electric field gradients (17 atoms, 180 k-points): 17 s on 4 vCPUs (AMD EPYC).", "r²SCAN single point (17 atoms, 180 k-points): 31 s on 4 vCPUs (AMD EPYC).", "Together these used 3.2 vCPU-minutes."]}}